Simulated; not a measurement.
{"formula": "Ag4TiS4", "space_group": "I-42m", "property": "Raman spectrum", "method": {"name": "harmonic modes at Γ, from force constants, Born charges and Raman tensors by perturbation theory in r²SCAN, with Placzek's formula for a powder's areas at 532 nm and 300 K, off resonance", "program": "The DFT code, with our own scripts for the modes, their symmetries and their areas", "known_error": "In our tests on 40 insulators, half of 110 measured Raman lines were met within 1.4%, and nine in ten within 7%; none of those crystals had an imaginary mode at Γ."}, "notes": ["Strongest means of largest area. Widths aren't calculated, and a narrow line may stand taller.", "A mode whose frequency is imaginary or zero has no Raman strength.", "Only a few kinds of bond are examined in naming a mode's motion, so it may also stretch others.", "A negative frequency is an imaginary one.", "Stability away from Γ wasn't calculated.", "The remaining notes are on the crystal's structure and ground state.", "r²SCAN puts Cu's and Ag's filled d levels too high, so such a compound's gap is typically 0.6 to 1.1 eV too narrow, and can close."], "caution": "Some of these results are doubtful; see the notes after them.", "values": {"lines_allowed_by_symmetry": 15, "strongest_line_cm-1": null, "strongest_line_percent_of_area": null, "strongest_line_efficiency_1e-9_per_cm_per_sr": null, "total_efficiency_1e-9_per_cm_per_sr": null, "lines": [{"frequency_cm-1": -21, "symmetry": "E", "area_percent_of_strongest": null, "kinetic_energy_and_motion": "Ag 90%"}, {"frequency_cm-1": 41, "symmetry": "A1", "area_percent_of_strongest": null, "kinetic_energy_and_motion": "Ag 96%"}, {"frequency_cm-1": 75, "symmetry": "B2", "area_percent_of_strongest": null, "kinetic_energy_and_motion": "Ag 99%"}, {"frequency_cm-1": 79, "symmetry": "E", "area_percent_of_strongest": null, "kinetic_energy_and_motion": "Ag 91%"}, {"frequency_cm-1": 91, "symmetry": "E", "area_percent_of_strongest": null, "kinetic_energy_and_motion": "Ag 93%"}, {"frequency_cm-1": 115, "symmetry": "B2", "area_percent_of_strongest": null, "kinetic_energy_and_motion": "S 38%, Ti 35%, Ag 27%"}, {"frequency_cm-1": 166, "symmetry": "E", "area_percent_of_strongest": null, "kinetic_energy_and_motion": "S 37%, Ag 35%, Ti 28%"}, {"frequency_cm-1": 202, "symmetry": "E", "area_percent_of_strongest": null, "kinetic_energy_and_motion": "S 87%"}, {"frequency_cm-1": 245, "symmetry": "A1", "area_percent_of_strongest": null, "kinetic_energy_and_motion": "S 96%"}, {"frequency_cm-1": 246, "symmetry": "B2", "area_percent_of_strongest": null, "kinetic_energy_and_motion": "S 84%"}, {"frequency_cm-1": 252, "symmetry": "B1", "area_percent_of_strongest": null, "kinetic_energy_and_motion": "S 100%"}, {"frequency_cm-1": 252, "symmetry": "E", "area_percent_of_strongest": null, "kinetic_energy_and_motion": "S 80%"}, {"frequency_cm-1": 376, "symmetry": "A1", "area_percent_of_strongest": null, "kinetic_energy_and_motion": "S 100%; stretches Ti–S"}, {"frequency_cm-1": 389, "symmetry": "B2", "area_percent_of_strongest": null, "kinetic_energy_and_motion": "S 56%, Ti 44%; stretches Ti–S"}, {"frequency_cm-1": 394, "symmetry": "E", "area_percent_of_strongest": null, "kinetic_energy_and_motion": "S 55%, Ti 44%; stretches Ti–S"}], "optical_modes_by_where_symmetry_allows_them": {"Raman": "3A1 + B1", "Raman and infrared": "4B2 + 7E", "neither Raman nor infrared": "2A2"}, "mean_electronic_permittivity": 7.08}, "structure": {"cell": {"a": 6.045, "c": 10.713}, "sites": [["Ag", "4c", 0, 0.5, 0], ["Ag", "4e", 0, 0, 0.2984], ["Ti", "2a", 0, 0, 0], ["S", "8i", 0.2179, 0.2179, 0.1268]], "relaxed_in": "r²SCAN", "starting_structure": "a calculated one, made by putting other elements into a structure from the Materials Project or the Crystallography Open Database and relaxing it with the learned potential PET-OMat"}, "ground_state": {"method": "r²SCAN", "program": "dft", "energy_above_hull_meV_per_atom": 7, "magnetic_order": "none"}, "notes_on_the_results": {"notes": ["Its lines under 50 cm⁻¹ aren't counted among the strongest, in the shares or in the efficiencies. They lie close to the laser's own line, and their areas go nearly as the inverse square of an unsure frequency. As calculated, and in percent of the strongest line above 50 cm⁻¹, the area is 2 at 41 cm⁻¹.", "By the unsettled areas, the line of largest area above 50 cm⁻¹, at 376 cm⁻¹ and of symmetry A1, has an efficiency of 4263 × 10⁻⁹ per cm and steradian, and 47% of the area of all the transverse lines above 50 cm⁻¹. Together, they have 9166 × 10⁻⁹ per cm and steradian.", "No strongest line or area counts as a value, since the structure is unstable as calculated.", "In the vibration at 376 cm⁻¹, with the largest move of an atom taken as 0.1 Å, the first-order changes of length include +0.10 Å for Ti–S (2.31 Å long) and −0.10 to +0.02 Å for Ag–S (2.54 to 2.62 Å long, and changing most at 2.54).", "For the three strongest lines above 50 cm⁻¹ by the unsettled areas, the sites with at least 15% of the kinetic energy are: S (100%) in the A1 line at 376 cm⁻¹; S (37%), Ti (28%) and Ag1 (23%) in the E line at 166 cm⁻¹; Ag1 (62%) and Ag2 (31%) in the E line at 91 cm⁻¹. An element's sites are numbered in the structure's order.", "With a least direct gap of only 1.77 eV in r²SCAN, the Raman strengths are rough, and in our test a gap of 1.2 eV gave ZnO the wrong strongest line. They grow fast as a gap narrows, so any error in the gap shows in them, and a laser of 2.33 eV that is near the real gap, or above it, gives other strengths, by resonance.", "An imaginary frequency means that in r²SCAN the crystal would distort along that vibration. Moving the atoms along the vibration at 21i cm⁻¹ would lower the space group to Cm or C2, or further, depending on how its components are combined.", "Polar modes are given at their transverse frequencies, with only the Raman area that is scattered within about 15 cm⁻¹ of those. Their longitudinal and oblique waves scatter at other frequencies, up to 417 cm⁻¹, and are left out of the lines, the total and the shares."]}, "run_times": {"this_property": ["r²SCAN DFPT Γ-point phonons, permittivity and Born charges with their ground state (9 atoms, 75 k-points, further k-points of its own for the field's response): 36 s on 16 vCPUs (Intel Xeon).", "r²SCAN DFPT Γ-point phonons with their ground state (9 atoms, 288 k-points): 70 s on 16 vCPUs (Intel Xeon).", "r²SCAN DFPT Raman tensors and χ⁽²⁾ with their ground state (9 atoms, 4×4×4 k-mesh, further k-points of its own for the field's response): 52 s on 16 vCPUs (AMD EPYC).", "Together these used 42 vCPU-minutes."]}}